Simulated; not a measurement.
{"formula": "Pt2AuZn8", "space_group": "Immm", "property": "electric field gradients and quadrupole couplings", "method": {"name": "r²SCAN", "program": "dft", "known_error": "These runs use's own PAW data, which differ from the ground state's."}, "notes": ["The gradients are for atoms at rest. Vzz is the tensor's principal value of largest size. A coupling is the size of eQVzz/h, for the isotope's tabulated quadrupole moment Q (Stone, IAEA, INDC(NDS)-0833, 2021). A site's number counts its element's sites in the structure's order.", "Spin–orbit coupling is left out, which can move the gradients at and beside Pt and Au. In our tests it moved some heavy elements' by next to nothing, and Bi's in Bi₂Se₃ by over half."], "caution": "Some of these results are doubtful; see the notes after them.", "structure": {"cell": {"a": 4.074, "b": 7.086, "c": 11.428}, "sites": [["Pt", "4i", 0, 0, 0.3031], ["Au", "2a", 0, 0, 0], ["Zn", "4h", 0, 0.1898, 0.5], ["Zn", "4j", 0.5, 0, 0.1521], ["Zn", "8l", 0, 0.2846, 0.1537]], "relaxed_in": "r²SCAN", "starting_structure": "a calculated one from the Alexandria database"}, "values": {"sites": {"Pt": {"Vzz_1e21_V_per_m2": null}, "Au": {"Vzz_1e21_V_per_m2": -8.72, "asymmetry": 0.41, "Vzz_axis": "along b", "isotope": "197Au", "quadrupole_coupling_size_MHz": 115, "highest_NQR_line_MHz": 59.3}, "Zn1": {"Vzz_1e21_V_per_m2": -5.79, "asymmetry": 0.34, "isotope": "67Zn", "quadrupole_coupling_size_MHz": 17.1, "highest_NQR_line_MHz": 5.01}, "Zn2": {"Vzz_1e21_V_per_m2": 6.13, "asymmetry": 0.33, "isotope": "67Zn", "quadrupole_coupling_size_MHz": 18.1, "highest_NQR_line_MHz": 5.32}, "Zn3": {"Vzz_1e21_V_per_m2": 3.22, "asymmetry": 0.14, "isotope": "67Zn", "quadrupole_coupling_size_MHz": 9.49, "highest_NQR_line_MHz": 2.83}}}, "ground_state": {"method": "r²SCAN", "program": "dft", "energy_above_hull_meV_per_atom": 32, "magnetic_order": "none"}, "notes_on_the_results": {"notes": ["In 10²¹ V/m², Vzz comes out as −1.47 (asymmetry 0.30) at Pt. That isn't given as a value, since it changes much with the k-points.", "By Löwdin's projections in the DFT code, Au's d orbitals hold 9.76 electrons, and dxy + dx²−y² − (dxz + dyz)/2 − dz² is 0.00, with z along the axis of Vzz. These counts move charge from anions to cations, so they compare only between sites with like neighbours, and to about 0.03 electron. A positive imbalance makes Vzz more positive, but uneven p orbitals, which aren't counted, often outweigh it.", "The gradient at Au is less sure than the known error says. Those of linear gold(I) were 11 to 38% too small, and those of square-planar gold(III) up to 1.9 mm/s off, most of all where the measured one is near zero.", "At Zn1, Zn2 and Zn3, a coarser mesh of k-points may change the gradient by up to a quarter, or by 0.04 × 10²¹ V/m² where it is small."]}, "run_times": {"this_property": ["r²SCAN single point with electric field gradients (11 atoms, 1,152 k-points): 34 s on 4 vCPUs (Intel Xeon).", "r²SCAN single point with electric field gradients on a coarser k-mesh as a check (11 atoms, 540 k-points): 34 s on 4 vCPUs (Intel Xeon).", "r²SCAN single point (11 atoms, 540 k-points): 43 s on 4 vCPUs (AMD EPYC).", "Together these used 7.4 vCPU-minutes."]}}